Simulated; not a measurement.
{"formula": "ScV5Ru6", "space_group": "Cmmm", "property": "plasma frequency and Fermi velocity", "method": {"name": "r²SCAN", "program": "The DFT code and BoltzTraP2 26.3.1", "known_error": "In our tests on 28 metals, its plasma frequencies missed the measured ones by 13% in the median and were mostly too high, most of all in the magnets Fe and FeSn, at 1.7 and 2.6 times the measured."}, "notes": ["BoltzTraP2 interpolated the bands from 4048 irreducible k-points. The sums over the Fermi surface are at 300 K, without spin–orbit coupling. The plasma frequency is Drude's, unscreened. All electrons are taken to have one mean free path λ, which isn't calculated. Correlations that make electrons heavier are left out.", "These are the figures of the magnetic order that is given, and can change much with that order.", "The remaining notes are on the crystal's structure and ground state.", "r²SCAN can give a metal moments that are too large, or that the real one lacks, and can choose the wrong order."], "structure": {"cell": {"a": 4.242, "b": 12.761, "c": 6.16}, "sites": [["Sc", "2a", 0, 0, 0], ["V", "2d", 0, 0, 0.5], ["V", "4i", 0, 0.3263, 0], ["V", "4j", 0, 0.3333, 0.5], ["Ru", "4l", 0, 0.5, 0.2642], ["Ru", "8n", 0, 0.1688, 0.2652]], "relaxed_in": "r²SCAN", "starting_structure": "a calculated one from the Alexandria database"}, "values": {"plasma_frequency_eV": 3.67, "rms_fermi_velocity_1e5_m_per_s": 3.45, "resistivity_times_mean_free_path_1e-16_ohm_m2": 14.6, "lowest_plasma_frequency_eV": 3.41, "highest_plasma_frequency_eV": 3.99, "resistivity_times_mean_free_path_along_best_axis_1e-16_ohm_m2": 12.0, "resistivity_times_mean_free_path_along_worst_axis_1e-16_ohm_m2": 16.8, "spin_polarisation_of_current_percent": -24}, "ground_state": {"method": "r²SCAN", "program": "dft", "energy_above_hull_meV_per_atom": 29, "magnetic_order": "ferromagnetic"}, "notes_on_the_results": {"notes": ["The plasma frequency is 3.99 eV along a, 3.59 along b and 3.41 along c, with a root mean square of 3.67.", "The resistivity times λ is 12.0 × 10⁻¹⁶ Ω m² along a, 16.0 along c and 16.8 along b, with a harmonic mean of 14.6.", "The mean plasma frequency is 2.26 eV for the majority spin and 2.89 eV for the minority spin, which add in squares. In these sums the two spins have 0.41 and 0.19 states per eV and atom, with root-mean-square velocities of 2.57 and 4.87 × 10⁵ m/s. With one relaxation time, the current's spin polarisation is 24%, in favour of the minority spin."]}, "run_times": {"this_property": ["r²SCAN single point with band energies, 22 runs (12 atoms, 540 k-points, spin-polarised): from 21 s (bands at 88 k-points) to 94 s (bands at 404 k-points) on 16 vCPUs, summing to 15 min.", "BoltzTraP2, band interpolation and Boltzmann transport, 4 runs (12 atoms, 22 bands): from 9 s (88 irreducible k-points) to 22 s (1,463 irreducible k-points) on 4 vCPUs (AMD EPYC), summing to 52 s.", "BoltzTraP2, band interpolation and Boltzmann transport (12 atoms, 22 bands, 4,048 irreducible k-points): 94 s on 32 vCPUs (AMD EPYC).", "Together these used 4.8 vCPU-hours."]}}